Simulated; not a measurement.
{"formula": "Sr(OH)Br", "space_group": "C2/m", "property": "lattice thermal conductivity", "of": {"temperature_K": 300}, "method": {"name": "the phonons' Boltzmann equation with three-phonon, four-phonon and isotope scattering, and wave-like tunnelling between branches, on forces from r²SCAN", "program": "The DFT code, phono3py 4.13 and FourPhonon 1.3, with our own scripts for the force constants", "known_error": "In our tests near 300 K, some in PBEsol, crystals that were too anharmonic for this method or had imaginary modes came out at 0.3 to 4 times the measured value."}, "notes": ["The crystal is taken as perfectly ordered, and any mixing of its elements on one kind of site, as in a solid solution, would usually lower the conductivity, and greatly if their masses differ widely.", "Wavevectors q are in the reciprocal axes of the conventional cell.", "The remaining notes are on the crystal's structure and ground state.", "The gap in r²SCAN is typically 20 to 30% too narrow, by our tests."], "caution": "Some of these results are doubtful; see the notes after them.", "values": {"conductivity_W_per_m_K": null}, "structure": {"cell": {"a": 11.072, "b": 4.3, "c": 7.292, "beta": 106.85}, "sites": [["Sr", "4i", 0.1999, 0, 0.2733], ["O", "4i", 0.3503, 0, 0.5986], ["H", "4i", 0.4402, 0, 0.618], ["Br", "4i", 0.1072, 0, 0.8191]], "relaxed_in": "r²SCAN", "starting_structure": "a calculated one from the Materials Project"}, "ground_state": {"method": "r²SCAN", "program": "dft", "energy_above_hull_meV_per_atom": 0, "magnetic_order": "none"}, "notes_on_the_results": {"notes": ["The conductivity isn't settled, since the calculation gives its phonons a mean width of 15.7% of their frequencies, counting none as over 100%, which is too wide for the method, whose limit is 8%. That width may be the method's error, since the crystal has stiff bonds, with phonons up to 3791 cm⁻¹, and where such bonds swing, as in a molecular ion, this method can overstate four-phonon scattering. Without four-phonon scattering, whose calculated rates are unsure once they are so high, the mean width would be 2.1%. The fitted force constants give no imaginary phonon.", "The solution itself came to 1.59 W/(m K), as a mean over directions. That and the figures below may be far off, and count as no values. In our tests, crystals that were too anharmonic mostly came out at 0.4 to 0.9 times their measured conductivities, but CuI at 4 times. The force constants were fitted to the forces in 178 randomly displaced supercells, with Born charges found by perturbation theory with r²SCAN.", "By direction, the solution came to 2.09 W/(m K) along a, 1.74 along b and 0.95 along c, and its principal values are 0.93, 1.74 and 2.12. The lowest lies 8° from c.", "The heat capacity is 1.58 MJ/(m³ K). In displacements as large as classical thermal motion's, the cubic forces are 26% of the harmonic ones. The strongest bonds set that figure, which says little of a loosely held atom. Over all the modes, most of which carry little heat, the phonons' widths are on average 15.7% of their frequencies, and would be 2.1% without four-phonon scattering. Four-phonon collisions make 41% of the scattering of those that carry the heat.", "Half of the heat is carried by phonons below 42 cm⁻¹, and nine tenths below 267, in a spectrum that reaches 3791 and whose widest gap runs from 643 to 3786. Half is carried by free paths of over 7.6 nm, in modes that hold 1.9% of the heat capacity. Half is carried by phonons that are faster than 1.8 km/s, and half by those that live longer than 3.9 ps. These medians follow whichever modes still carry the heat, so more scattering can raise them. Those figures are of the mean over directions. In the worst one, half of the heat is carried by modes that hold 0.56% of the heat capacity, and the carriers' velocities have a median component that way of 1.3 km/s, and their lifetimes a median of 6.2 ps. In the best, those are 0.58%, 1.3 km/s and 5.7 ps.", "By frequency, in steps of 50 cm⁻¹ from zero, the shares of the heat are 58, 19, 10, 2, 0 and 7%, with 4% above 300. By branch, counted from the lowest at each wavevector, the first 6 carry 13, 24, 26, 3, 5 and 2%, and the other 18 together 27%.", "These are the 8 modes with the largest shares of the heat on this mesh of 1,350 wavevectors, each with its number of equivalent wavevectors, its frequency, speed and lifetime, and their joint share: branch 3 at q = (0, 1/15, 0), ×2, 20 cm⁻¹, 3.9 km/s, 42 ps, 3.9%; branch 3 at q = (0, 1/15, 1/9), ×4, 25 cm⁻¹, 3.4 km/s, 22 ps, 2.8%; branch 3 at q = (0, 0, 1/9), ×2, 18 cm⁻¹, 3.4 km/s, 35 ps, 2.5%; branch 3 at q = (1/5, 0, 0), ×2, 22 cm⁻¹, 3.6 km/s, 18 ps, 1.7%; branch 3 at q = (1/5, 1/15, 0), ×4, 28 cm⁻¹, 3.3 km/s, 11 ps, 1.4%; branch 3 at q = (1/5, 0, −1/9), ×2, 22 cm⁻¹, 3.1 km/s, 20 ps, 1.3%; branch 2 at q = (0, 0, 1/9), ×2, 10 cm⁻¹, 1.9 km/s, 56 ps, 1.2%; branch 1 at q = (0, 0, 1/9), ×2, 8 cm⁻¹, 1.4 km/s, 95 ps, 1.1%. The modes nearest Γ also stand for the longer waves that the mesh misses, so their shares, and those of the lowest frequencies, depend on the mesh. The four-phonon rates are sampled at random, so the lifetime and share of a mode that is scattered mostly that way can be far off.", "It would be 68% higher without four-phonon scattering, the same with one isotope of each element, and the same by relaxation times, which treat every collision as resisting the flow. Tunnelling between modes gives 36% of it, or 0.57 W/(m K), which is left out of the shares of the heat above. Our own correction for the longest sound waves, which phono3py's mesh samples poorly, gives 6% of the conductivity. In grains of 100 nm, whose walls scatter every phonon, it is 1.42 W/(m K), or 89% as much. That includes 0.57 W/(m K) of tunnelling, which was calculated again with the walls' scattering added to the modes' widths. Of the heat in those grains, tunnelling aside, half is carried below 49 cm⁻¹ and nine tenths below 280, and the lowest three branches carry 57%. With tunnelling, the conductivity within such a grain is 1.97 W/(m K) along a, 1.51 along b and 0.79 along c. Tunnelling isn't calculated again for the mean values without four-phonon scattering and with one isotope of each element, but is held at 0.57 W/(m K).", "By the fitted force constants, the lowest optical mode at Γ is 58 cm⁻¹, moving the atoms mostly along a, with 62% of its kinetic energy on Sr and 32% on Br; and the lowest mode of the waves that double the cell, at q = (0, 0, 1/2), is 24 cm⁻¹, moving the atoms mostly along b, with 52% of its kinetic energy on Sr and 38% on Br. Under 40 cm⁻¹ the fit can be off by tens of cm⁻¹, and can hide a weak instability. A mode can be low because its atoms are heavy, so these shares needn't show which atom is held most loosely.", "At 300 K its phonons are strongly damped. Heat then also shifts their frequencies, which is left out, and can change the value by a third or more. The widths and the four-phonon share may be too high, and the conductivity too low, since the crystal has stiff bonds, with phonons up to 3791 cm⁻¹, and where such bonds swing, as in a molecular ion, this method can overstate four-phonon scattering. Hydrogen's zero-point motion is large, and its effect on the force constants is left out. In our test, r²SCAN gave LiH 1.5 times its measured conductivity, and NaH 3 times a pressed pellet's.", "A separate calculation of its harmonic spectrum, by frozen waves, found no imaginary mode at its own wavevectors."]}, "run_times": {"this_property": ["Drawing of randomly displaced supercells: 1 s on 4 vCPUs (AMD EPYC).", "r²SCAN single point, 180 runs: from 6 s (24 atoms, 2×2×2 k-mesh) to 22 s (40 atoms, 2×2×2 k-mesh) on 4 vCPUs (AMD EPYC), summing to 38 min.", "r²SCAN single point, 2 runs (40 atoms, 12 k-points): 11 to 13 s each on 16 vCPUs (AMD EPYC).", "r²SCAN DFPT permittivity and Born charges with their ground state (8 atoms, 72 k-points, further k-points of its own for the field's response): 8 s on 16 vCPUs (AMD EPYC).", "phono3py and FourPhonon, phonon Boltzmann transport with three-phonon scattering and randomly sampled four-phonon processes, after a fit of force constants to given forces (8 atoms, 1,350 three-phonon q-points): 5.2 min on 16 vCPUs (AMD EPYC).", "Together these used 4.1 vCPU-hours."]}}